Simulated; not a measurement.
{"formula": "SrSO3", "space_group": "P2_1/m", "property": "orbital make-up of the electronic states", "method": {"name": "r²SCAN, with Löwdin's projections of the states", "program": "our DFT code", "known_error": "In our tests on 61 crystals, our DFT code and VASP agreed within 0.05 eV on a centre and 1 point on a share nine times in ten, but another choice of orbitals often changes a share by 10 to 60% of itself, and typically moves a centre by 0.1 eV, or by 0.3 for an early metal's d and 0.7 for a metal's p."}, "notes": ["Our DFT code projects the states on free atoms' orbitals, made orthogonal by Löwdin's method, and our own script averages over energy, so counts and shares are approximate.", "A shell's centre is the mean energy of the middle 80% of its filled states, over all its element's atoms, and its marks are the means around their 10% and 90% points. Its count includes its share of the bonds, so a formally empty shell has one too.", "What a shell has below the lowest energy that is counted, as in the 2s bands of N, O and F, is left out, so its count can be short.", "Energies are from the valence-band top, and states are counted down to −12 eV. A shell may have gaps between its marks, so its centre is a mean and needn't be a level. Weight in a distant band can pull a mark far out, and the centre too.", "The shares of the highest filled and the lowest empty state are means over any states that are degenerate with them. Those within 0.3 eV can differ, since a flatter band nearby can outweigh that state.", "The rest of the states lies in shells that aren't named, such as most elements' outer s, or in no orbital, as between the atoms. Most metals' empty p shells aren't projected on, so their neighbours' counts and shares take in part of that weight.", "The empty d shell of Sr is projected on for the shares, and not for the counts.", "The d shell of Sr is wide enough to take in part of the neighbours' states, so its weight in the filled states can be too high.", "The remaining notes are on the crystal's structure and ground state.", "The gap in r²SCAN is typically 20 to 30% too narrow, by our tests."], "structure": {"cell": {"a": 4.435, "b": 5.273, "c": 6.285, "beta": 105.89}, "sites": [["Sr", "2e", 0.1583, 0.25, 0.2776], ["S", "2e", 0.4237, 0.25, 0.8285], ["O", "2e", 0.7826, 0.25, 0.8745], ["O", "4f", 0.3164, 0.0212, 0.6758]], "relaxed_in": "r²SCAN", "starting_structure": "a calculated one from the Open Quantum Materials Database"}, "values": {"filled_shells": {"S 3p": {"electrons_per_atom": 2.1, "centre_eV": -5.39, "lower_mark_eV": -7.2, "upper_mark_eV": -0.5}, "O 2p": {"electrons_per_atom": 5.0, "centre_eV": -3.45, "lower_mark_eV": -7.0, "upper_mark_eV": -1.1}}, "shares_within_0.3_eV_of_the_valence_band_top_percent": {"O 2p": 58, "S 3p": 21, "Sr 4d": 6, "the rest": 15}, "shares_within_0.3_eV_of_the_conduction_band_bottom_percent": {"S 3p": 38, "Sr 4d": 22, "O 2p": 18, "the rest": 22}, "shares_of_the_highest_filled_state_percent": {"O 2p": 60, "S 3p": 21, "Sr 4d": 4, "the rest": 15}, "shares_of_the_lowest_empty_state_percent": {"S 3p": 37, "Sr 4d": 26, "O 2p": 15, "the rest": 22}}, "ground_state": {"method": "r²SCAN", "program": "our DFT code", "energy_above_hull_meV_per_atom": 71, "magnetic_order": "none"}, "run_times": {"this_property": ["Our DFT code, r²SCAN single point with density of states, 2 runs (10 atoms, 120 k-points, 1,287-point k-mesh for the density of states): 14 to 16 s each on 16 vCPUs (AMD EPYC).", "Of these, the runs added for the analysis of the shells (methods run: r²SCAN) used 3.7 vCPU-minutes.", "Of these, the runs added for the analysis of the band edges (methods run: r²SCAN) used 4.3 vCPU-minutes.", "A calculation may also rest on runs that weren't added for it."]}}